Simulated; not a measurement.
{"formula": "LaBePuN3", "space_group": "P-1", "property": "orbital make-up of the electronic states", "method": {"name": "r²SCAN, with Löwdin's projections of the states", "program": "our DFT code", "known_error": "In our tests on 61 crystals, our DFT code and VASP agreed within 0.05 eV on a centre and 1 point on a share nine times in ten, but another choice of orbitals often changes a share by 10 to 60% of itself, and typically moves a centre by 0.1 eV, or by 0.3 for an early metal's d and 0.7 for a metal's p."}, "notes": ["Our DFT code projects the states on free atoms' orbitals, made orthogonal by Löwdin's method, and our own script averages over energy, so counts and shares are approximate.", "A shell's centre is the mean energy of the middle 80% of its filled states, over all its element's atoms, and its marks are the means around their 10% and 90% points. Its count includes its share of the bonds, so a formally empty shell has one too.", "What a shell has below the lowest energy that is counted, as in the 2s bands of N, O and F, is left out, so its count can be short.", "Energies are from the valence-band top, and states are counted down to −12 eV. A shell may have gaps between its marks, so its centre is a mean and needn't be a level. Weight in a distant band can pull a mark far out, and the centre too.", "In reality the 5f states of Pu are much changed by spin–orbit coupling and by correlation, which are left out, so their figures are only a rough guide.", "The shares of the highest filled and the lowest empty state are means over any states that are degenerate with them. Those within 0.3 eV can differ, since a flatter band nearby can outweigh that state.", "The rest of the states lies in shells that aren't named, such as most elements' outer s, or in no orbital, as between the atoms. Most metals' empty p shells aren't projected on, so their neighbours' counts and shares take in part of that weight.", "The d shells of La and Pu are wide enough to take in part of the neighbours' states, so their weight in the filled states can be too high.", "The f shell of La is empty in the free atom, so its count is mixed in from other states, and its weight in the filled states depends much on the projection.", "r²SCAN puts the empty f levels of La too low, so their share of the lowest empty states can be too high.", "The remaining notes are on the crystal's structure and ground state.", "A partly filled 5f shell has several states in r²SCAN, and a calculation can end in one that is up to 0.1 eV per atom above the lowest, with another gap and another ranking of the magnetic orders. An order of the 5f electrons can distort a crystal far more here than it really does: in our tests it strained a cubic one by 3.5%.", "r²SCAN puts the filled 5f levels of plutonium too high and the empty ones too low, so the real gap may be much wider than r²SCAN's.", "The ground state's two gaps alone don't show whether spin–orbit coupling has inverted the bands.", "With spin–orbit coupling a gap in r²SCAN is usually too narrow, unless the bands are inverted, so it needn't be nearer the real one than the gap without.", "r²SCAN can choose the wrong magnetic order, or give one to a crystal that really has none."], "caution": "The crystal's structure or ground state is in some doubt; see the notes after the results.", "structure": {"cell": {"a": 6.942, "b": 6.985, "c": 7.391, "alpha": 88.45, "beta": 77.57, "gamma": 87.32}, "sites": [["La", "2i", 0.2243, 0.349, 0.3146], ["La", "2i", 0.2262, 0.8474, 0.3141], ["Be", "2i", 0.3886, 0.0923, 0.5618], ["Be", "2i", 0.3891, 0.5908, 0.5624], ["Pu", "2i", 0.181, 0.3739, 0.8407], ["Pu", "2i", 0.1814, 0.8741, 0.8398], ["N", "2i", 0.149, 0.1147, 0.0708], ["N", "2i", 0.1496, 0.134, 0.6274], ["N", "2i", 0.15, 0.6297, 0.6272], ["N", "2i", 0.1507, 0.6153, 0.0684], ["N", "2i", 0.4981, 0.9063, 0.661], ["N", "2i", 0.4985, 0.5931, 0.3389]], "relaxed_in": "r²SCAN", "starting_structure": "a calculated one from the Alexandria database"}, "values": {"filled_shells": {"La 5d": {"electrons_per_atom": 1.3, "centre_eV": -2.95, "lower_mark_eV": -4.7, "upper_mark_eV": -1.3}, "La 4f": {"electrons_per_atom": 0.2, "centre_eV": -2.19, "lower_mark_eV": -4.0, "upper_mark_eV": -0.7}, "Pu 6d": {"electrons_per_atom": 1.6, "centre_eV": -3.08, "lower_mark_eV": -4.7, "upper_mark_eV": -1.6}, "Pu 5f": {"electrons_per_atom": 4.9, "centre_eV": -1.18, "lower_mark_eV": -2.7, "upper_mark_eV": -0.2}, "N 2p": {"electrons_per_atom": 3.9, "centre_eV": -2.73, "lower_mark_eV": -4.5, "upper_mark_eV": -1.3}}, "shares_within_0.3_eV_of_the_valence_band_top_percent": {"Pu 5f": 69, "N 2p": 22, "Pu 6d": 2, "La 5d": 2, "La 4f": 1, "the rest": 3}, "shares_within_0.3_eV_of_the_conduction_band_bottom_percent": {"Pu 5f": 78, "La 5d": 9, "Pu 6d": 6, "N 2p": 3, "La 4f": 1, "the rest": 2}, "shares_of_the_highest_filled_state_percent": {"Pu 5f": 63, "N 2p": 29, "La 5d": 2, "Pu 6d": 2, "the rest": 3}, "shares_of_the_lowest_empty_state_percent": {"La 5d": 41, "Pu 6d": 25, "Pu 5f": 14, "N 2p": 11, "La 4f": 4, "the rest": 5}, "other_spins_edge_below_the_valence_band_top_eV": 0.86, "other_spins_edge_above_the_conduction_band_bottom_eV": 0.27, "top_and_bottom_have_opposite_spins": false}, "ground_state": {"method": "r²SCAN", "program": "our DFT code", "energy_above_hull_meV_per_atom": 20, "magnetic_order": "ferromagnetic"}, "notes_on_the_results": {"notes": ["The remaining notes are on the crystal's structure and ground state.", "The crystal's relaxation began in space group P2_1/m with 12 atoms in the primitive cell, and didn't keep that symmetry.", "The ground state's moments on plutonium are the spins alone, without the orbital moments that spin–orbit coupling brings. The real moments on plutonium, and their order, may be quite different, or they may vanish."]}, "run_times": {"this_property": ["Our DFT code, r²SCAN single point with density of states (48 atoms, 45 k-points, 288-point k-mesh for the density of states, spin-polarised): 7.6 min on 16 vCPUs (AMD EPYC)."]}}